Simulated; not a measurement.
{"formula": "ScTaO4", "space_group": "C2/c", "property": "band gap", "method": {"name": "HSE06, without phonons or spin–orbit coupling, but for the values that name the coupling", "program": "dft"}, "notes": ["HSE06's band edges were sought on its k-mesh, at points where the ground state's bands lie at or near their edges, and where its own levels pointed to a narrower gap. So a place that symmetry doesn't fix is usually taken from those bands, and is only rough.", "The change that spin–orbit coupling makes to the gap is from HSE06 made self-consistent with it.", "Coordinates of k are in the reciprocal axes of the conventional cell."], "structure": {"cell": {"a": 6.764, "b": 10.605, "c": 4.931, "beta": 131.73}, "sites": [["Sc", "4e", 0, 0.1337, 0.25], ["Ta", "4e", 0, 0.6047, 0.25], ["O", "8f", 0.1758, 0.2876, 0.67], ["O", "8f", 0.2486, 0.4665, 0.2367]], "relaxed_in": "r²SCAN", "starting_structure": "a calculated one from the Alexandria database"}, "values": {"band_gap_eV": 5.44, "gap_type": "indirect", "valence_top_at": "near k = (0.18, 0, −0.14)", "conduction_bottom_at": "near k = (0.07, 0, 0.4)", "least_direct_gap_eV": 5.57, "least_direct_gap_at": "zone-boundary point k = (0, 1, 0)", "band_gap_with_spin_orbit_eV": 5.43, "least_direct_gap_with_spin_orbit_eV": 5.57}, "ground_state": {"method": "r²SCAN", "program": "dft", "energy_above_hull_meV_per_atom": 52, "band_gap_eV": 4.27, "band_gap_with_spin_orbit_eV": 4.26, "magnetic_order": "none"}, "notes_on_the_results": {"notes": ["The remaining notes are on the crystal's structure and ground state.", "The crystal lies 52 meV per atom above another structure of this formula, one from the Materials Project in space group P2/c."], "on_the_method": {"known_error": "In our tests on 35 oxides of early transition metals to which it gave over 4 eV, HSE06's gap was always wider than the measured one, mostly an edge of absorption, by 1.0 eV on average."}}, "run_times": {"this_property": ["HSE06 single point with band energies, 2 runs (12 atoms): 14 s (36 k-points, bands at 3 k-points) and 17 s (45 k-points, bands at 8 k-points) on 16 vCPUs (AMD EPYC).", "HSE06+SOC single point with band energies (12 atoms, 36 k-points, bands at 3 k-points): 86 s on 16 vCPUs (AMD EPYC).", "Together these used 31 vCPU-minutes."]}}